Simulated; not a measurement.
{"formula": "Nb3InB2", "space_group": "P6_3/mmc", "property": "relaxed structure and formation energy", "method": {"name": "r²SCAN", "program": "dft", "known_error": "On alloys and other crystals with few anions or none in our tests, it missed measured formation enthalpies by 0.05 eV per atom and volumes by 1.5% on average. Its competing phases and elements may have used any of our builds. Put on one zero, their energies agreed within 0.13 meV per atom in nine of ten, but about one magnetic run in fifty ended in another state."}, "notes": ["A learned potential took the relaxation's first steps, and DFT finished it. No distortion of lower symmetry was looked for, except any that an order of spins or orbitals brings, so the crystal may be unstable against one.", "The hull is built from a list of measured and predicted phases of these elements, in the same method. Most of those were relaxed by a learned potential and then loosely by DFT, which in a few left the potential's cell as it was.", "In our tests the cohesive energies of 22 transition metals missed by 0.4 eV per atom on average, and a compound carries its elements' errors in proportion.", "The states at the Fermi level are averaged over about 0.1 eV.", "A label such as Nb1 counts that element's sites, in the structure's order.", "Our list of phases has no other structure of this formula, so none was compared."], "values": {"formation_energy_eV_per_atom": -0.538, "energy_above_hull_meV_per_atom": 77, "cohesive_energy_eV_per_atom": 6.22, "band_gap_eV": 0.0, "states_at_fermi_level_per_eV_per_atom": 0.37, "unenhanced_sommerfeld_coefficient_mJ_per_K2_per_mol_of_atoms": 0.88, "density_g_per_cm3": 7.55, "volume_Å3_per_atom": 15.22, "magnetic_order": "none", "dimensions_of_bonding": 3, "is_polar": false, "nearest_neighbours_Å": {"Nb–B": 2.22, "Nb–In": 3.05}, "neighbours": {"Nb1": "6 B at 2.33 Å and 12 Nb (6 at 3.14 and 6 at 3.29 Å) [NbB₆ octahedron]", "Nb2": "3 B at 2.22 Å, 3 In at 3.05 Å and 9 Nb (3 at 3.14 and 6 at 3.29 Å)", "In": "6 Nb at 3.05 Å and 6 In at 3.29 Å [anticuboctahedron]", "B": "6 Nb (3 at 2.22 and 3 at 2.33 Å) [BNb₆ octahedron, angles 87 to 96°]"}, "lowest_mixture_of_other_formulas": [{"formula": "Nb3B2", "space_group": "P4/mbm", "share_of_atoms": 0.5, "formation_energy_eV_per_atom": -0.713, "structure_is_from": "the Materials Project"}, {"formula": "NbB", "space_group": "Cmcm", "share_of_atoms": 0.267, "formation_energy_eV_per_atom": -0.851, "structure_is_from": "the Materials Project"}, {"formula": "Nb2In5", "space_group": "P4/mbm", "share_of_atoms": 0.233, "formation_energy_eV_per_atom": -0.135, "structure_is_by_analogy": true}], "energy_above_that_mixture_meV_per_atom": 77}, "structure": {"cell": {"a": 3.287, "c": 19.519}, "sites": [["Nb", "2a", 0, 0, 0], ["Nb", "4f", "1/3", "2/3", 0.128], ["In", "2b", 0, 0, 0.25], ["B", "4f", "1/3", "2/3", 0.5693]], "relaxed_in": "r²SCAN", "before_relaxation": {"source": "a calculated one from the Open Quantum Materials Database", "space_group": "P6_3/mmc", "cell": {"a": 3.296, "c": 19.568}, "sites": [["Nb", "2a", 0, 0, 0], ["Nb", "4f", "1/3", "2/3", 0.1284], ["In", "2b", 0, 0, 0.25], ["B", "4f", "1/3", "2/3", 0.5692]]}}, "notes_on_the_results": {"notes": ["The formation energy is relative to bcc Nb, tetragonal In and α-rhombohedral B.", "No lower state came from starting with parallel spins."]}, "run_times": {"relaxation_and_ground_state": ["The learned potential PET-MAD, first guess at the structure, which DFT may not use (12 atoms): 9 s on 4 vCPUs (AMD EPYC).", "r²SCAN single point, 5 runs (12 atoms): from 12 s (242 k-points, spin-polarised, light settings) to 18 s (675 k-points) on 4 vCPUs (Intel Xeon), summing to 76 s.", "r²SCAN relaxation (12 atoms, 288 k-points, 6 steps): 5 s on 16 vCPUs (AMD EPYC).", "r²SCAN single point with band energies (12 atoms, 288 k-points, bands at 138 k-points): 19 s on 16 vCPUs (Intel Xeon).", "Together these used 12 vCPU-minutes."]}}